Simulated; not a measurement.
{"formula": "PdVSe4", "space_group": "C2/m", "property": "band gap", "method": {"name": "HSE06, without phonons or spin–orbit coupling", "program": "our DFT code", "known_error": "In our tests HSE06 left no gap in two magnets that are measured to have one of about 1 eV or more."}, "notes": ["The calculation keeps the crystal's symmetry, so it could miss a gap that needs orbitals or charges to order, or atoms to pair.", "The remaining notes are on the crystal's structure and ground state.", "Without a U, r²SCAN+rVV10 can turn an insulating sulfide or selenide with moments into a metal, as r²SCAN did GaV₄S₈ in our tests, though most such metals had no gap in HSE06 either.", "r²SCAN+rVV10 can give a metal moments that are too large, or that the real one lacks, and can choose the wrong order."], "values": {"band_gap_eV": 0.0}, "structure": {"cell": {"a": 12.733, "b": 3.539, "c": 6.325, "beta": 120.18}, "sites": [["Pd", "2a", 0, 0, 0], ["V", "2d", 0, 0.5, 0.5], ["Se", "4i", 0.1281, 0, 0.4613], ["Se", "4i", 0.3706, 0, 0.04]], "relaxed_in": "r²SCAN+rVV10", "starting_structure": "a calculated one from the Alexandria database"}, "ground_state": {"method": "r²SCAN+rVV10", "program": "our DFT code", "energy_above_hull_meV_per_atom": 52, "band_gap_eV": 0.0, "magnetic_order": "antiferromagnetic"}, "repeats": [{"of": "relaxation and ground state", "report": ["VASP relaxed PdVSe₄ again in r²SCAN+rVV10, from our DFT code's structure but with its own starting spins, with VASP's own PAW files and energies of the elements. Our DFT code's values are in brackets.", "It has space group C2/m, with a = 12.751 Å (12.733 Å), b = 3.538 Å (3.539 Å), c = 6.326 Å (6.325 Å), β = 120.14° (120.18°), and no atom shifted by more than 0.002 Å within the cell.", "Formation energy: −0.536 eV per atom (−0.537).", "Volume: 20.57 Å³ per atom (20.53).", "Gap in HSE06: 0.00 eV (0.00).", "Gap in r²SCAN+rVV10: 0.00 eV (0.00).", "Net moment: 0.00 μB per formula unit (0.00).", "Largest site moment: 1.41 μB (1.41).", "Magnetism: antiferromagnetic, with no net moment. Spins are parallel out to 6.33 Å, and opposed in all of the V–V pairs at 6.58 Å and in all at 6.62 Å. The spins form alternating (100) layers, 5.5 Å apart. The moments within atomic spheres, whose radii are about 0.4 of each atom's shortest bond and so grow with it, are Pd ±0.09, V ±1.41, Se1 ±0.11, Se2 ±0.03 μB.", "This is the lowest state found from nine collinear starts. On the structure relaxed from parallel spins, rougher runs with fewer k-points give the states these energies in meV per V, by the share of V–V pairs that are opposed: this order (none at 3.53 Å, none at 6.32 Å and all at 6.62 Å), −10.3; parallel, 0; half at 3.53 Å, none at 6.32 Å and 1/4 at 6.62 Å, +33; half at 3.53 Å, none at 6.32 Å and 3/4 at 6.62 Å, +37; all at 3.53 Å, all at 6.32 Å and half at 6.62 Å, +44. With each relaxed and with the full k-points, this state lies 11.4 meV per V below parallel spins. The list leaves out further states, from +55 up."], "run_times": {"this_calculation": ["The learned potential PET-OMat, finite-difference Hessian to precondition DFT's relaxation, 3 runs: from 7 s (12 atoms) to 9 s (6 atoms) on 4 vCPUs, summing to 25 s.", "Our DFT code, HSE06 single point with band energies (12 atoms, 4 k-points, bands at 3 k-points, spin-polarised): 10 s on 16 vCPUs (Intel Xeon)."]}}], "run_times": {"this_property": ["Our DFT code, HSE06 single point with band energies, 2 runs (12 atoms, 72 k-points, bands at 12 k-points, spin-polarised): 1.8 to 2.4 min each on 16 vCPUs (Intel Xeon).", "Our DFT code, PBEsol+U single point, 2 runs (12 atoms, 12 k-points, spin-polarised): 9 to 11 s each on 4 vCPUs (Intel Xeon).", "Our DFT code, PBEsol+U search for the lowest filling of the orbitals (12 atoms, 12 k-points, spin-polarised, light settings): 1.8 min on 4 vCPUs (Intel Xeon).", "Together these used 76 vCPU-minutes."]}}